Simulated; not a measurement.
{"series": "The Ca–Zn system: Hall coefficients", "what_changes": "the structure, and the share of Zn where the formulas differ", "about": "These values are gathered from the members' own records, and the series may have further members that aren't given here. A pair of members is compared in the methods that have both. The methods disagree on it if two put it in opposite orders, each by more than any stated margin, and it's otherwise too close to tell if one is within that margin. Signs are counted likewise. A percentage is null where the mean size is within the margin. Agreement between methods doesn't show that they're right.", "quantities": [{"quantity": "the mean weak-field Hall coefficient at 295 K, for equal mean free paths, in 1e-10 m³/C", "methods_and_checks": ["Plane-wave PAW DFT, on perfect crystals at zero pressure, some of which may really be disordered, or stable only at another pressure or temperature. The main method is r²SCAN. Every method takes the main one's 0 K lattice. The transport is semiclassical, and the scattering isn't calculated: all states are assumed to have equal paths. The mean is a third of the Hall tensor's trace, and is negative for electrons. Our Hall coefficients missed their lab check, which was fixed beforehand for equal paths. In 15 nonmagnetic compounds at room temperature, two of them silicides and none an aluminide, the main method's differed from the measured ones by a median 59%, with one sign wrong, and 5 of 14 elements' signs were wrong too. For equal times the compounds' differed by 57%, with no sign wrong. With the phonons' own scattering they differed by 39%, with no sign wrong, in the 14 that gave a value. Most of the measurements are of films or were read off figures, and three doubtful ones were left out. Other studies of three of our worst misses, which we looked for only afterwards, differ from those used by up to tenfold and lie nearer to ours, so these figures may overstate our errors up to twofold."], "members": [{"member": "Ca3Zn (Cmcm)"}, {"member": "CaZn2 (Imma)", "note": "In HSE06 the program warned of a possible lower state, with a gap or unpaired spins, though true metals can get that warning too. None was searched for. The mean Hall coefficient's sign depends on the scattering: r²SCAN's for equal paths is the opposite of that for equal times, and so may be wrong. In r²SCAN its bands' parts of the mean Hall coefficient for equal paths nearly cancel, so unequal scattering could change even its sign.", "r²SCAN": -0.223, "PBEsol": -0.336, "LAK": -0.302, "HSE06": -0.393}, {"member": "CaZn2 (P6_3/mmc)", "note": "In HSE06 the program warned of a possible lower state, with a gap or unpaired spins, though true metals can get that warning too. None was searched for.", "r²SCAN": 1.95, "PBEsol": 2.35, "LAK": 2.02, "HSE06": 2.23}, {"member": "CaZn5 (P6/mmm)", "note": "In HSE06 the program warned of a possible lower state, with a gap or unpaired spins, though true metals can get that warning too. None was searched for.", "r²SCAN": 1.3, "PBEsol": 1.14, "LAK": 1.34, "HSE06": 1.34}, {"member": "CaZn11 (I4_1/amd)", "note": "The mean Hall coefficient's sign depends on the scattering: r²SCAN's for equal paths is the opposite of that for equal times, and so may be wrong. In r²SCAN its bands' parts of the mean Hall coefficient for equal paths nearly cancel, so unequal scattering could change even its sign.", "r²SCAN": 2.54, "PBEsol": 2.25, "LAK": 2.08, "HSE06": 2.76}]}, {"quantity": "the mean weak-field Hall coefficient at 295 K, for equal relaxation times, in 1e-10 m³/C", "methods_and_checks": ["Plane-wave PAW DFT, on perfect crystals at zero pressure, some of which may really be disordered, or stable only at another pressure or temperature. The main method is r²SCAN. Every method takes the main one's 0 K lattice. The transport is semiclassical, and the scattering isn't calculated: all states are assumed to have equal times. The mean is a third of the Hall tensor's trace, and is negative for electrons. Our Hall coefficients missed their lab check, which was fixed beforehand for equal paths. In 15 nonmagnetic compounds at room temperature, two of them silicides and none an aluminide, the main method's differed from the measured ones by a median 59%, with one sign wrong, and 5 of 14 elements' signs were wrong too. For equal times the compounds' differed by 57%, with no sign wrong. With the phonons' own scattering they differed by 39%, with no sign wrong, in the 14 that gave a value. Most of the measurements are of films or were read off figures, and three doubtful ones were left out. Other studies of three of our worst misses, which we looked for only afterwards, differ from those used by up to tenfold and lie nearer to ours, so these figures may overstate our errors up to twofold."], "members": [{"member": "Ca3Zn (Cmcm)"}, {"member": "CaZn2 (Imma)", "note": "In HSE06 the program warned of a possible lower state, with a gap or unpaired spins, though true metals can get that warning too. None was searched for. The mean Hall coefficient's sign depends on the scattering: r²SCAN's for equal paths is the opposite of that for equal times, and so may be wrong. In r²SCAN its bands' parts of the mean Hall coefficient for equal paths nearly cancel, so unequal scattering could change even its sign.", "r²SCAN": 0.783, "PBEsol": 0.401, "LAK": 0.676, "HSE06": 0.463}, {"member": "CaZn2 (P6_3/mmc)", "note": "In HSE06 the program warned of a possible lower state, with a gap or unpaired spins, though true metals can get that warning too. None was searched for.", "r²SCAN": 1.41, "PBEsol": 1.83, "LAK": 1.42, "HSE06": 1.6}, {"member": "CaZn5 (P6/mmm)", "note": "In HSE06 the program warned of a possible lower state, with a gap or unpaired spins, though true metals can get that warning too. None was searched for.", "r²SCAN": 0.89, "PBEsol": 0.653, "LAK": 0.961, "HSE06": 0.912}, {"member": "CaZn11 (I4_1/amd)", "note": "The mean Hall coefficient's sign depends on the scattering: r²SCAN's for equal paths is the opposite of that for equal times, and so may be wrong. In r²SCAN its bands' parts of the mean Hall coefficient for equal paths nearly cancel, so unequal scattering could change even its sign.", "r²SCAN": -1.7, "PBEsol": -1.34, "LAK": -2.4, "HSE06": -1.99}]}, {"quantity": "the transverse magnetoresistance at 295 K, in 10 T and for a path of 10 nm, in %", "methods_and_checks": ["Plane-wave PAW DFT, on perfect crystals at zero pressure, some of which may really be disordered, or stable only at another pressure or temperature. The main method is r²SCAN. Every method takes the main one's 0 K lattice. The transport is semiclassical, and the scattering isn't calculated: all states are assumed to have equal paths. It's a mean over three axes at right angles, and has no lab check."], "members": [{"member": "Ca3Zn (Cmcm)"}, {"member": "CaZn2 (Imma)", "note": "In HSE06 the program warned of a possible lower state, with a gap or unpaired spins, though true metals can get that warning too. None was searched for.", "r²SCAN": 2.7, "PBEsol": 2.8, "LAK": 2.7, "HSE06": 3.0}, {"member": "CaZn2 (P6_3/mmc)", "note": "In HSE06 the program warned of a possible lower state, with a gap or unpaired spins, though true metals can get that warning too. None was searched for.", "r²SCAN": 2.5, "PBEsol": 2.9, "LAK": 2.4, "HSE06": 2.6}, {"member": "CaZn5 (P6/mmm)", "note": "In HSE06 the program warned of a possible lower state, with a gap or unpaired spins, though true metals can get that warning too. None was searched for.", "r²SCAN": 2.5, "PBEsol": 2.6, "LAK": 2.6, "HSE06": 2.7}, {"member": "CaZn11 (I4_1/amd)", "r²SCAN": 3.3, "PBEsol": 3.5, "LAK": 3.2, "HSE06": 3.3}]}]}